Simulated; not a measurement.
{"title": "Be dissolved in hexagonal MoC", "series": ["Be in conducting carbides, between the sites", "Be in conducting carbides, on a metal's site", "Be in conducting carbides, on a non-metal's site", "Guests in hexagonal MoC, between the sites", "Guests in hexagonal MoC, on the C site", "Guests in hexagonal MoC, on the Mo site"], "method": "Plane-wave PAW DFT in our DFT code, in a neutral periodic cell of the ideal crystal, of fixed size, at 0 K, with no zero-point energy or spin–orbit coupling. The learned potential PET-OMat-S 1.0 proposed starting structures, and gives none of the values. r²SCAN relaxed them with quicker settings: a 2×2×2 k-mesh, a smearing of 0.2 eV, coarser grids, larger cores for a host's late metals, and plane waves that fade out around 390 eV. r²SCAN's energies are single points at those structures, on a 6×6×6 mesh (interpolated from a coarser one) with that cutoff at 450 eV and a search for lower electronic and magnetic states, and are extrapolated from a smearing of 0.1 eV to none. PBEsol, RPBE and optB86b-vdW gave single points on the coarse mesh, with spin only where r²SCAN has moments and with those structures stretched to each one's own lattice, and take r²SCAN's correction for the mesh.", "definitions": "A solution energy is that of putting one guest atom in the crystal, and is positive where that costs energy. The guest comes from hexagonal close-packed Be. A removed host atom goes to a reservoir at either of two limits. Each is where the host meets that pure element (body-centred cubic Mo; diamond) or, if that comes first, where the other element's vacancies cost nothing. Each method has its own limits, which are named as in r²SCAN. These are outer bounds, which ignore antisites, the host's other compounds and any that the guest would form. A relaxation volume is by how much the defect would swell the crystal at a fixed shape (which the bulk modulus also assumes), from the cell's pressure. The strain energy is roughly what that swelling would take off the solution energy, and hasn't been taken off. A route's highest saddle includes the making of any vacancy, and so is its activation energy in equilibrium, along its easiest direction. Routes and sites that aren't listed aren't compared, and may be lower.", "known_errors": "These solution energies haven't been checked against measurements. Interstitials' barriers in compounds haven't been checked against measurements. In compounds, activation energies were on average 51% off the measured ones, and 9 of 10 were too high. That misses our mark for the values. In tests, a final mesh 1.6 times as dense moved 9 solution energies by 0.03 eV on average (0.9% of their size, and 0.06 eV at most). Cells of twice the size moved 15 solution energies by 0.05 eV on average (1.4% of their size, and 0.19 eV at most). VASP in our DFT code's place moved 9 solution energies by 0.01 eV on average (0.3% of their size, and 0.03 eV at most).", "host": {"name": "hexagonal MoC", "structure": "WC type", "space_group": "P-6m2 (187)", "r²SCAN lattice constants, Å": [2.912, 2.912, 2.817], "r²SCAN bulk modulus, GPa": 365, "supercell": "128 sites, at least 11.27 Å from their images", "formation energy, eV per atom": {"r²SCAN": -0.21, "PBEsol": -0.23, "RPBE": -0.18, "optB86b-vdW": -0.23}, "r²SCAN mean Bader charges, e": {"Mo": 1.34, "C": -1.34}, "r²SCAN chemical potentials, in eV from the pure elements'": {"Mo-rich": {"Mo": 0.0, "C": -0.43}, "C-rich": {"Mo": -0.43, "C": 0.0}}}, "sites": {"on the Mo site": {"solution energy, eV": {"against pure Mo": {"r²SCAN": 4.21, "PBEsol": 4.2, "RPBE": 3.9, "optB86b-vdW": 4.1}, "Mo-rich": {"r²SCAN": 4.21, "PBEsol": 4.2, "RPBE": 3.9, "optB86b-vdW": 4.1}, "C-rich": {"r²SCAN": 3.78, "PBEsol": 3.75, "RPBE": 3.53, "optB86b-vdW": 3.65}}, "agreement": "r²SCAN, PBEsol, RPBE and optB86b-vdW put its value against pure Mo from 3.90 to 4.21 eV, a spread of 7% of r²SCAN's value.", "in r²SCAN": {"guest's nearest atoms' distances, Å": {"C": [2.04, 2.04, 2.04, 2.51, 2.52, 2.52], "Mo": [2.47]}, "guest's Bader charge, e": 1.62, "guest's Bader volume, Å³": 2.5, "guest's moment, μB": 0.0, "relaxation volume, Å³": -2.1, "those distances in the perfect crystal, Å": {"C": [2.19, 2.19, 2.19, 2.19, 2.19, 2.19], "Mo": [2.82, 2.82]}, "guest's distance from the site, Å": 0.32, "largest move of a host atom, Å": 0.12, "strain energy of the fixed cell, eV": 0.0, "atoms around the guest (x y z from it, Å)": "C 0.00 1.71 1.11; C 1.48 -0.86 1.11; C -1.48 -0.86 1.11; Mo 0.00 0.00 2.47; C 0.00 1.79 -1.77; C 1.55 -0.90 -1.77; C -1.55 -0.90 -1.77; Mo 1.44 2.51 -0.32; Mo 2.90 -0.01 -0.32; Mo -1.45 2.51 -0.32; Mo -2.90 -0.01 -0.32; Mo 1.45 -2.51 -0.32; Mo -1.46 -2.51 -0.32; Mo 0.00 0.00 -3.02"}}, "on the C site": {"solution energy, eV": {"against pure C": {"r²SCAN": 3.24, "PBEsol": 3.13, "RPBE": 2.93, "optB86b-vdW": 3.06}, "Mo-rich": {"r²SCAN": 2.81, "PBEsol": 2.68, "RPBE": 2.56, "optB86b-vdW": 2.61}, "C-rich": {"r²SCAN": 3.24, "PBEsol": 3.13, "RPBE": 2.93, "optB86b-vdW": 3.06}}, "agreement": "r²SCAN, PBEsol, RPBE and optB86b-vdW put its value against pure C from 2.93 to 3.24 eV, a spread of 10% of r²SCAN's value.", "in r²SCAN": {"guest's nearest atoms' distances, Å": {"Mo": [2.25, 2.25, 2.25, 2.25, 2.25, 2.25], "C": [2.8, 2.8, 2.91, 2.91, 2.91, 2.91, 2.91, 2.91]}, "guest's Bader charge, e": 1.3, "guest's Bader volume, Å³": 2.5, "guest's moment, μB": 0.0, "relaxation volume, Å³": 4.1, "those distances in the perfect crystal, Å": {"Mo": [2.19, 2.19, 2.19, 2.19, 2.19, 2.19], "C": [2.82, 2.82]}, "guest's distance from the site, Å": 0.0, "largest move of a host atom, Å": 0.06, "strain energy of the fixed cell, eV": 0.01, "atoms around the guest (x y z from it, Å)": "Mo -1.50 0.86 1.44; Mo -1.50 0.86 -1.44; Mo 1.50 0.86 -1.44; Mo 1.50 0.86 1.44; Mo 0.00 -1.74 1.44; Mo 0.00 -1.74 -1.44; C 0.00 0.00 2.80; C 0.00 0.00 -2.80; C -1.46 2.51 0.00; C 1.46 2.51 0.00; C -2.91 0.01 0.00; C 2.91 0.01 0.00; C -1.45 -2.52 0.00; C 1.45 -2.52 0.00"}}, "added, as an interstitial": {"solution energy, eV": {"r²SCAN": 0.4, "PBEsol": 0.4, "RPBE": 0.46, "optB86b-vdW": 0.42}, "agreement": "r²SCAN, PBEsol, RPBE and optB86b-vdW put it from 0.40 to 0.46 eV, a spread of 15% of r²SCAN's value.", "in r²SCAN": {"form": "The guest lies off the sites, 1.68 Å from the nearest.", "guest's nearest atoms' distances, Å": {"C": [1.71, 1.71, 1.72]}, "guest's Bader charge, e": 1.46, "guest's Bader volume, Å³": 1.7, "guest's moment, μB": 0.0, "relaxation volume, Å³": 5.9, "atoms around the guest (x y z from it, Å)": "C -1.48 0.86 0.00; C 1.48 0.86 0.00; C 0.00 -1.72 0.00; Mo -1.50 -0.87 -1.45; Mo 0.00 1.73 -1.45; Mo 1.50 -0.87 -1.45; Mo -1.50 -0.87 1.45; Mo 0.00 1.73 1.45; Mo 1.50 -0.87 1.45; C 0.00 -1.69 -2.82; C 0.00 -1.69 2.83; C -1.46 0.85 -2.83; C 1.46 0.85 -2.83; C -1.46 0.85 2.83; C 1.46 0.85 2.83; C -2.92 -1.69 0.00; C 2.92 -1.69 0.00; C 0.00 3.38 0.00", "strain energy of the fixed cell, eV": 0.03}}}, "compared": {"Mo-rich": {"lowest of these sites": {"r²SCAN": "interstitial", "PBEsol": "interstitial", "RPBE": "interstitial", "optB86b-vdW": "interstitial"}, "each route's highest saddle over the guest on its lowest site, eV": {"as an interstitial": {"r²SCAN": 4.66, "PBEsol": 4.35, "RPBE": 4.26, "optB86b-vdW": 4.39}, "by Mo vacancies": {"r²SCAN": 11.76, "PBEsol": 12.34, "RPBE": 11.02, "optB86b-vdW": 11.92}, "by C vacancies": {"r²SCAN": 6.17, "PBEsol": 5.87, "RPBE": 5.44, "optB86b-vdW": 5.81}}, "lowest of these routes": {"r²SCAN": "as an interstitial", "PBEsol": "as an interstitial", "RPBE": "as an interstitial", "optB86b-vdW": "as an interstitial"}}, "C-rich": {"lowest of these sites": {"r²SCAN": "interstitial", "PBEsol": "interstitial", "RPBE": "interstitial", "optB86b-vdW": "interstitial"}, "each route's highest saddle over the guest on its lowest site, eV": {"as an interstitial": {"r²SCAN": 4.66, "PBEsol": 4.35, "RPBE": 4.26, "optB86b-vdW": 4.39}, "by Mo vacancies": {"r²SCAN": 10.9, "PBEsol": 11.44, "RPBE": 10.28, "optB86b-vdW": 11.02}, "by C vacancies": {"r²SCAN": 7.02, "PBEsol": 6.77, "RPBE": 6.17, "optB86b-vdW": 6.71}}, "lowest of these routes": {"r²SCAN": "as an interstitial", "PBEsol": "as an interstitial", "RPBE": "as an interstitial", "optB86b-vdW": "as an interstitial"}}}, "run_times": ["r²SCAN relaxation of the perfect supercell, in our DFT code (128 atoms): 54 s on 16 vCPUs (AMD EPYC).", "r²SCAN single points at the full cutoff, on the fine mesh with a search for lower electronic states, and on the coarse mesh, in our DFT code (128 atoms): 450 s on 16 vCPUs (AMD EPYC).", "single points in PBEsol, RPBE, optB86b-vdW, in our DFT code (128 atoms): 96 s on 8 vCPUs (AMD EPYC).", "relaxations of a reference crystal or molecule in each functional, in our DFT code, 8 runs (1 to 8 atoms): 5 to 18 s each on 8 vCPUs (AMD EPYC, Intel Xeon).", "a search for single sites' forms with the learned potential PET-OMat-S 1.0, which only proposes structures, 2 runs (128 atoms): 64 to 98 s each on 4 vCPUs (AMD EPYC).", "r²SCAN relaxations of one site, in our DFT code, 2 runs (128 atoms): 96 to 133 s each on 8 vCPUs (AMD EPYC 9755).", "r²SCAN single points at the full cutoff, on the fine mesh with a search for lower electronic states, and on the coarse mesh, in our DFT code, 5 runs (128 to 129 atoms): 28 to 43 s each on one H100.", "single points in PBEsol, RPBE, optB86b-vdW, in our DFT code, 3 runs (128 to 129 atoms): 10 to 19 s each on one H100.", "a search for forms and paths with the learned potential PET-OMat-S 1.0, which only proposes structures (129 atoms): 789 s on 8 vCPUs (AMD EPYC).", "a stretch of the search for the lowest path, which is many r²SCAN relaxations and elastic bands, in our DFT code, 2 runs (129 atoms): 214 to 241 s each on one H100.", "a search for forms and paths with the learned potential PET-MAD-S 1.6, which only proposes structures (129 atoms): 1,976 s on 8 vCPUs (Intel Xeon)."]}